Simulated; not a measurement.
{"material": "amorphous SiO₂/largely crystalline HfO₂ with an oxide layer of 50% Ba and 50% Mg", "family": "dipole layers between amorphous silica and largely crystalline hafnia", "design": {"dopant": "Ba", "codopant": "Mg", "share": 50}, "added_cations_1e14_per_cm2": {"Ba": 3.63, "Mg": 3.63}, "method": "Learned potentials made this structure. NEP89 quenched the two films, and PET-MAD relaxed them, and then, with every mass set to 25 u, melted the middle of the stack at 5000 K, held it at 3200 K for 4.5 ps, cooled it to 1400 K in 9 ps and then to 100 K, and relaxed it. r²SCAN at 500 eV (PAW, Γ point, dipole correction) then relaxed it for up to 12 steps, towards 0.12 eV/Å. Atoms tagged 0 stayed where the potentials put them, and those tagged 2 moved as one body. The undoped stacks' and crystalline oxides' values were calculated beforehand in the DFT code, with the same PAW files. A threshold shift is the vacuum step of a blank, which is the same stack with a layer of HfO₂, less this stack's.", "check_against_measurements": "This method missed its check: for six elements, differences between mean shifts were 0.32 V off, where 0.25 was allowed and predicting no change gives 0.44. That supports a large change's direction, and not its size. The other quantities are unchecked. No measured shift was compared for Ba.", "limits": "There is no silicon channel, gate metal or fixed charge, and the layer was put at the interface by hand. The potentials have no explicit long-range electrostatics. PET-MAD's energies favour large dipoles more than r²SCAN's do, so it probably exaggerates differences between layers. The slab's free faces can set its gap. The melt's height is fixed by an assumed volume for each oxide, which the added thickness mostly repeats.", "note": "This is one small glass. Its step scatters from glass to glass by 0.6 to 1.2 V, depending on the layer, so only the mean of many is a prediction. A state's shares are as the DFT code divides it among the atoms, and another division would give other shares.", "zero_of_the_shifts": "The blank only adds HfO₂ to HfO₂, which should shift nothing, yet its vacuum step lies 0.26 ± 0.05 V from that of the stack with no layer, for an unknown cause. So the zero of these shifts is unsure by about that much, and those from the blank were mostly more negative than the measured ones.", "threshold_shift_of_all_cells_V": {"mean": -0.983, "standard_error": 0.074, "cells": 128, "mean_from_the_stack_with_no_layer": -0.718}, "r2SCAN": {"vacuum_step_hafnia_less_silica_eV": -0.259, "slab_gap_eV": 3.811, "highest_filled_state_shares": {"O": 0.93, "Si": 0.0, "Hf": 0.03, "Ba": 0.02, "Mg": 0.01}, "lowest_empty_state_shares": {"O": 0.63, "Si": 0.09, "Hf": 0.17, "Ba": 0.09, "Mg": 0.01}, "threshold_shift_V": -1.436, "largest_force_left_eV_per_angstrom": 0.079, "dopants": {"Ba": {"effective_coordination_number": 5.28, "oxygen_bond_angstrom": 2.745, "share_of_its_oxygens_on_Si": 0.65, "share_of_its_oxygens_on_Hf": 0.47}, "Mg": {"effective_coordination_number": 5.08, "oxygen_bond_angstrom": 2.075, "share_of_its_oxygens_on_Si": 0.14, "share_of_its_oxygens_on_Hf": 0.91}}, "Si_O_Si_bridges": 42, "oxygens_on_one_Si": 12, "O_O_bonds": 0}, "structure_from_the_learned_potentials": {"cell_angstrom": [10.5, 10.5, 29.0], "elements": "O O O O O Si Si O O O O O O O Si O O Si O O O Si Si Si Si O O Si O O O Si O Si O O O O O O O Si O O O Si O Si O O Si Si O O Si O Si O O Si Si O O O Si O Si O O Si O Si O O O O Hf Hf O Hf Hf O O O O O O O O Hf O O Hf Hf O Hf O Hf Hf O O O Hf O Hf Hf O Hf O Hf O O O O Hf O Hf Hf O Hf O Hf O Hf O O O O O O O O O O O O O O O Hf Hf Hf O O O Ba O Ba O Mg O O Mg O Mg Ba O Ba O Mg", "tags": "0001000011000001111000010111010011111001001001101011111011010011100111102112122122111112222121222111112112221121221212221112111222121122212121121111111111111111", "positions_angstrom": [[8.595, 2.858, 5.252], [7.49, 2.323, 7.562], [4.572, 2.184, 7.847], [4.9, 6.397, 11.729], [8.938, 7.068, 8.504], [7.246, 3.088, 6.153], [4.482, 1.883, 6.257], [7.182, 4.684, 6.436], [7.875, 3.335, 11.768], [4.314, 0.217, 9.717], [0.291, 10.341, 7.917], [3.583, 8.041, 5.8], [9.866, 8.601, 6.21], [5.073, 6.066, 6.364], [10.054, 2.414, 5.854], [10.206, 4.705, 11.646], [2.182, 5.826, 12.047], [4.781, 1.736, 9.414], [3.871, 2.553, 10.467], [5.875, 2.416, 5.573], [7.478, 7.368, 6.402], [3.532, 6.531, 6.404], [8.811, 2.454, 8.484], [5.385, 7.892, 11.215], [6.568, 6.095, 6.939], [8.917, 3.75, 9.429], [0.262, 7.425, 11.542], [3.973, 2.504, 12.1], [2.935, 6.519, 7.925], [3.476, 5.031, 9.954], [10.207, 0.818, 5.516], [3.209, 9.513, 6.388], [3.983, 4.104, 12.504], [0.626, 9.016, 11.263], [2.05, 9.297, 10.476], [2.83, 1.669, 12.785], [9.051, 1.162, 9.403], [2.65, 5.409, 5.59], [6.499, 6.269, 8.56], [6.308, 1.958, 9.983], [4.184, 0.282, 6.012], [2.167, 3.931, 6.132], [1.003, 5.724, 9.646], [8.343, 9.506, 8.029], [10.048, 2.59, 7.464], [7.649, 6.822, 9.556], [5.572, 2.038, 12.505], [9.527, 10.202, 8.926], [8.094, 5.812, 10.723], [0.786, 3.398, 5.428], [3.678, 5.366, 11.527], [3.552, 1.202, 16.638], [9.906, 9.388, 10.242], [4.317, 8.165, 10.026], [0.77, 5.929, 11.244], [2.064, 4.099, 7.766], [3.405, 9.394, 9.559], [2.55, 10.391, 16.539], [1.741, 9.798, 5.792], [8.757, 4.374, 10.898], [8.673, 8.107, 7.234], [3.147, 9.31, 7.99], [0.524, 9.834, 12.62], [5.404, 8.898, 12.435], [5.206, 7.84, 16.27], [3.262, 2.797, 5.727], [2.335, 5.307, 8.837], [6.897, 7.934, 10.494], [7.918, 0.78, 11.858], [6.933, 1.95, 11.509], [6.566, 6.886, 16.322], [0.245, 10.005, 6.326], [3.981, 2.743, 23.681], [2.548, 3.073, 19.687], [7.468, 0.603, 18.343], [1.54, 2.742, 23.742], [6.002, 9.768, 18.228], [2.689, 4.492, 23.316], [9.189, 7.992, 21.727], [8.65, 7.609, 16.484], [0.1, 6.241, 22.217], [9.23, 9.747, 23.678], [5.175, 6.274, 20.034], [9.0, 6.192, 15.173], [4.997, 9.584, 19.956], [9.471, 2.767, 15.378], [7.88, 6.164, 19.89], [9.229, 2.746, 23.68], [6.788, 2.744, 23.735], [2.688, 0.992, 23.315], [6.469, 0.994, 21.916], [0.206, 4.432, 18.129], [7.935, 4.494, 23.309], [3.756, 4.617, 19.498], [1.539, 9.74, 23.74], [0.102, 2.744, 22.211], [9.192, 1.0, 21.724], [1.14, 2.674, 18.374], [3.668, 7.777, 19.689], [7.911, 2.961, 19.505], [1.97, 0.655, 19.107], [10.256, 1.102, 17.681], [2.688, 7.991, 23.317], [10.14, 7.604, 17.818], [8.216, 4.352, 15.696], [5.35, 6.244, 22.207], [6.464, 4.494, 21.918], [7.936, 7.993, 23.309], [4.087, 7.378, 15.281], [6.327, 2.578, 18.484], [3.941, 0.994, 21.73], [2.931, 5.284, 17.808], [6.788, 6.244, 23.733], [3.982, 9.746, 23.687], [9.182, 7.834, 19.65], [3.94, 7.998, 21.73], [1.067, 9.898, 18.056], [7.938, 0.994, 23.307], [1.217, 0.993, 21.926], [0.104, 9.742, 22.211], [4.683, 1.022, 17.938], [9.222, 4.518, 19.527], [2.613, 2.496, 16.929], [5.351, 2.744, 22.208], [8.12, 5.151, 17.618], [10.406, 6.27, 20.08], [10.369, 2.734, 20.064], [1.215, 4.494, 21.93], [1.541, 6.241, 23.748], [3.984, 6.244, 23.684], [10.109, 9.676, 19.803], [6.789, 9.745, 23.735], [2.098, 8.285, 18.598], [2.608, 6.192, 20.14], [9.186, 4.5, 21.725], [3.937, 4.498, 21.727], [9.23, 6.243, 23.689], [7.536, 8.244, 18.374], [1.217, 7.988, 21.928], [6.508, 6.198, 18.441], [5.35, 9.745, 22.212], [8.588, 1.102, 16.282], [6.592, 4.104, 14.7], [6.466, 7.995, 21.918], [4.447, 1.507, 15.331], [3.376, 9.796, 13.88], [5.705, 9.392, 16.24], [3.977, 4.688, 15.562], [8.97, 9.455, 15.921], [9.12, 1.141, 19.678], [4.909, 7.75, 17.947], [7.667, 0.86, 14.584], [1.286, 6.233, 18.51], [7.193, 2.556, 16.644], [6.181, 2.143, 14.631], [7.909, 9.212, 13.201], [5.49, 4.435, 18.094], [10.242, 1.787, 12.951], [5.099, 2.734, 20.08], [3.624, 1.355, 19.84]]}, "structure_after_r2SCAN": {"cell_angstrom": [10.5, 10.5, 29.0], "elements": "O O O O O Si Si O O O O O O O Si O O Si O O O Si Si Si Si O O Si O O O Si O Si O O O O O O O Si O O O Si O Si O O Si Si O O Si O Si O O Si Si O O O Si O Si O O Si O Si O O O O Hf Hf O Hf Hf O O O O O O O O Hf O O Hf Hf O Hf O Hf Hf O O O Hf O Hf Hf O Hf O Hf O O O O Hf O Hf Hf O Hf O Hf O Hf O O O O O O O O O O O O O O O Hf Hf Hf O O O Ba O Ba O Mg O O Mg O Mg Ba O Ba O Mg", "tags": "0001000011000001111000010111010011111001001001101011111011010011100111102112122122111112222121222111112112221121221212221112111222121122212121121111111111111111", "positions_angstrom": [[8.595, 2.858, 5.252], [7.49, 2.323, 7.562], [4.572, 2.184, 7.847], [4.943, 6.342, 11.679], [8.938, 7.068, 8.504], [7.246, 3.088, 6.153], [4.482, 1.883, 6.257], [7.182, 4.684, 6.436], [7.927, 3.282, 11.74], [4.406, 0.173, 9.683], [0.291, 10.341, 7.917], [3.583, 8.041, 5.8], [9.866, 8.601, 6.21], [5.073, 6.066, 6.364], [10.054, 2.414, 5.854], [10.228, 4.706, 11.633], [2.219, 5.803, 12.021], [4.806, 1.716, 9.403], [3.864, 2.479, 10.465], [5.875, 2.416, 5.573], [7.478, 7.368, 6.402], [3.532, 6.531, 6.404], [8.811, 2.454, 8.484], [5.409, 7.852, 11.193], [6.568, 6.095, 6.939], [8.936, 3.759, 9.411], [0.303, 7.424, 11.53], [4.016, 2.448, 12.098], [2.935, 6.519, 7.925], [3.48, 4.98, 9.931], [10.207, 0.818, 5.516], [3.209, 9.513, 6.388], [4.019, 4.058, 12.472], [0.671, 9.013, 11.246], [2.096, 9.298, 10.467], [2.88, 1.626, 12.804], [9.057, 1.162, 9.395], [2.65, 5.409, 5.59], [6.499, 6.269, 8.56], [6.328, 1.992, 9.95], [4.184, 0.282, 6.012], [2.167, 3.931, 6.132], [1.01, 5.734, 9.639], [8.343, 9.506, 8.029], [10.048, 2.59, 7.464], [7.659, 6.803, 9.554], [5.618, 2.005, 12.47], [9.527, 10.202, 8.926], [8.096, 5.785, 10.714], [0.786, 3.398, 5.428], [3.71, 5.32, 11.501], [3.759, 1.091, 16.552], [9.946, 9.388, 10.231], [4.34, 8.126, 10.004], [0.797, 5.924, 11.241], [2.064, 4.099, 7.766], [3.452, 9.377, 9.552], [2.737, 10.294, 16.449], [1.741, 9.798, 5.792], [8.78, 4.358, 10.893], [8.673, 8.107, 7.234], [3.147, 9.31, 7.99], [0.583, 9.814, 12.608], [5.42, 8.854, 12.411], [5.408, 7.725, 16.165], [3.262, 2.797, 5.727], [2.335, 5.307, 8.837], [6.923, 7.924, 10.481], [7.915, 0.711, 11.771], [6.964, 1.914, 11.468], [6.774, 6.778, 16.216], [0.245, 10.005, 6.326], [4.21, 2.634, 23.588], [2.768, 2.965, 19.588], [7.675, 0.49, 18.237], [1.768, 2.633, 23.648], [6.21, 9.654, 18.119], [2.918, 4.382, 23.223], [9.418, 7.882, 21.634], [8.867, 7.504, 16.394], [0.329, 6.132, 22.124], [9.459, 9.637, 23.584], [5.402, 6.168, 19.933], [9.221, 6.086, 15.086], [5.237, 9.466, 19.854], [9.683, 2.692, 15.336], [8.105, 6.059, 19.794], [9.458, 2.636, 23.586], [7.017, 2.634, 23.641], [2.917, 0.882, 23.222], [6.698, 0.885, 21.823], [0.426, 4.326, 18.037], [8.164, 4.384, 23.215], [3.98, 4.507, 19.412], [1.768, 9.63, 23.647], [0.331, 2.634, 22.118], [9.42, 0.89, 21.63], [1.354, 2.565, 18.283], [3.898, 7.664, 19.605], [8.134, 2.857, 19.386], [2.174, 0.554, 19.018], [10.469, 0.992, 17.574], [2.917, 7.881, 23.224], [10.368, 7.532, 17.721], [8.408, 4.263, 15.61], [5.579, 6.134, 22.114], [6.694, 4.385, 21.824], [8.164, 7.883, 23.216], [4.267, 7.265, 15.199], [6.533, 2.473, 18.398], [4.17, 0.885, 21.636], [3.144, 5.175, 17.729], [7.018, 6.135, 23.64], [4.211, 9.637, 23.594], [9.399, 7.724, 19.559], [4.169, 7.888, 21.637], [1.268, 9.783, 17.988], [8.167, 0.885, 23.214], [1.446, 0.883, 21.832], [0.333, 9.632, 22.117], [4.888, 0.904, 17.837], [9.447, 4.412, 19.435], [2.834, 2.394, 16.836], [5.58, 2.634, 22.115], [8.339, 5.055, 17.526], [10.632, 6.17, 19.978], [10.589, 2.623, 19.964], [1.444, 4.385, 21.837], [1.77, 6.132, 23.654], [4.213, 6.134, 23.59], [10.327, 9.572, 19.709], [7.018, 9.635, 23.642], [2.337, 8.2, 18.522], [2.837, 6.083, 20.056], [9.415, 4.39, 21.631], [4.166, 4.388, 21.634], [9.459, 6.133, 23.595], [7.756, 8.13, 18.277], [1.446, 7.878, 21.835], [6.728, 6.094, 18.35], [5.579, 9.635, 22.118], [8.788, 1.002, 16.218], [6.788, 4.007, 14.614], [6.695, 7.885, 21.825], [4.642, 1.366, 15.234], [3.414, 9.698, 13.863], [5.905, 9.278, 16.122], [4.156, 4.576, 15.501], [9.131, 9.355, 15.83], [9.337, 1.036, 19.595], [5.127, 7.639, 17.841], [7.92, 0.823, 14.473], [1.516, 6.133, 18.434], [7.377, 2.444, 16.543], [6.376, 2.048, 14.594], [7.938, 9.165, 13.172], [5.707, 4.322, 17.997], [10.312, 1.76, 12.932], [5.319, 2.618, 19.987], [3.827, 1.249, 19.755]]}, "run_times": ["melt and quench of 2 cells with the learned potential PET-MAD, 64 runs (160 atoms): 2,010 to 4,848 s each on 4 vCPUs (AMD EPYC, Intel Xeon).", "r²SCAN relaxation, 128 runs (160 atoms): 110 to 1,041 s each on 16 vCPUs (AMD EPYC, Intel Xeon).", "HSE06 single point, 4 runs (160 atoms): 398 to 559 s each on 16 vCPUs (AMD EPYC)."]}